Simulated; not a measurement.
{"formula": "Nb2GaSb3", "space_group": "P-4m2", "property": "Mössbauer parameters", "of": {"nucleus": "121Sb"}, "method": {"name": "r²SCAN", "program": "dft", "known_error": "In our tests its isomer shifts missed 16 measured ones by 0.5 mm/s on average, and its quadrupole couplings missed 83 measured ones of various elements, three of them Sb's, by 10% in the median."}, "notes": ["The parameters are for atoms at rest. Velocities are for the γ ray of 37.13 keV. The coupling is eQVzz, for the ground level's tabulated quadrupole moment Q of −543 mb (Stone, IAEA, INDC(NDS)-0833, 2021). A site's number counts its element's sites in the structure's order.", "The isomer shift is against InSb, from the density at the nucleus by a straight line that is fitted to the measured shifts of 16 sites. In our tests that line put InSb itself at +0.47 mm/s, and not at zero. How well it ranks similar crystals hasn't been tested.", "Spin–orbit coupling is left out, which can move the gradients at and beside Sb. In our tests it moved some heavy elements' by next to nothing, and Bi's in Bi₂Se₃ by over half.", "Where the asymmetry is near 1, the signs and Vzz's axis say little."], "caution": "Some of these results are doubtful; see the notes after them.", "values": {"sites": {"Sb1": {"isomer_shift_mm_per_s": 1.71, "quadrupole_coupling_mm_per_s": 8.11, "Vzz_1e21_V_per_m2": -18.5, "asymmetry": 0, "Vzz_axis": "along c"}, "Sb2": {"isomer_shift_mm_per_s": 0.72, "quadrupole_coupling_mm_per_s": 0.53, "Vzz_1e21_V_per_m2": 1.2, "asymmetry": 1.0}}, "mean_isomer_shift_mm_per_s": 1.05}, "structure": {"cell": {"a": 3.832, "c": 8.357}, "sites": [["Nb", "2g", 0, 0.5, 0.2547], ["Ga", "1a", 0, 0, 0], ["Sb", "1b", 0.5, 0.5, 0], ["Sb", "2g", 0, 0.5, 0.6115]], "relaxed_in": "r²SCAN", "starting_structure": "a calculated one from the Alexandria database"}, "ground_state": {"method": "r²SCAN", "program": "dft", "energy_above_hull_meV_per_atom": 15, "magnetic_order": "none"}, "notes_on_the_results": {"notes": ["At Sb2 the asymmetry is so near 1 that the quadrupole coupling and Vzz have no sign.", "By Löwdin's projections, Sb1's valence shell holds 1.34 s and 3.25 p electrons, of which the p orbital along the axis of Vzz holds 1.23 electrons, and the two across it 1.01 each on average; Sb2's valence shell holds 1.55 s and 3.35 p electrons, of which the p orbital along the axis of Vzz holds 1.11 electrons, and the two across it 1.12 each on average. These counts move charge from anions to cations, so they compare only between sites with like neighbours, and to about 0.03 electron. In our tests such counts followed large changes of a gradient, but not always those of about 10%. In a few test crystals an s electron was worth about −19 mm/s of shift, and a p electron +1."]}, "run_times": {"this_property": ["r²SCAN single point with electric field gradients (6 atoms, 3,150 k-points): 16 s on 16 vCPUs (AMD EPYC).", "r²SCAN single point with electric field gradients (6 atoms, 1,440 k-points): 30 s on 4 vCPUs (AMD EPYC).", "r²SCAN single point (6 atoms, 648 k-points): 23 s on 4 vCPUs (AMD EPYC).", "Together these used 7.8 vCPU-minutes."]}}